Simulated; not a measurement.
{"material": "amorphous SiO₂/largely crystalline HfO₂ with an oxide layer of 50% Al and 50% La", "family": "dipole layers between amorphous silica and largely crystalline hafnia", "design": {"dopant": "Al", "codopant": "La", "share": 50}, "added_cations_1e14_per_cm2": {"Al": 3.63, "La": 3.63}, "method": "Learned potentials made this structure. NEP89 quenched the two films, and PET-MAD relaxed them, and then, with every mass set to 25 u, melted the middle of the stack at 5000 K, held it at 3200 K for 4.5 ps, cooled it to 1400 K in 9 ps and then to 100 K, and relaxed it. r²SCAN at 500 eV (PAW, Γ point, dipole correction) then relaxed it for up to 12 steps, towards 0.12 eV/Å. Atoms tagged 0 stayed where the potentials put them, and those tagged 2 moved as one body. The undoped stacks' and crystalline oxides' values were calculated beforehand in the DFT code, with the same PAW files. A threshold shift is the vacuum step of a blank, which is the same stack with a layer of HfO₂, less this stack's.", "check_against_measurements": "This method missed its check: for six elements, differences between mean shifts were 0.32 V off, where 0.25 was allowed and predicting no change gives 0.44. That supports a large change's direction, and not its size. The other quantities are unchecked. Measured with Al alone, in other stacks: +40 mV for each 10¹⁴/cm² (Suarez-Segovia et al., IEEE Electron Device Letters), and +0.12 V for 0.56 nm of its oxide (Zheng et al., IEEE Transactions on Electron Devices, 2022).", "limits": "There is no silicon channel, gate metal or fixed charge, and the layer was put at the interface by hand. The potentials have no explicit long-range electrostatics. PET-MAD's energies favour large dipoles more than r²SCAN's do, so it probably exaggerates differences between layers. The slab's free faces can set its gap. The melt's height is fixed by an assumed volume for each oxide, which the added thickness mostly repeats.", "note": "This is one small glass. Its step scatters from glass to glass by 0.6 to 1.2 V, depending on the layer, so only the mean of many is a prediction. A state's shares are as the DFT code divides it among the atoms, and another division would give other shares.", "zero_of_the_shifts": "The blank only adds HfO₂ to HfO₂, which should shift nothing, yet its vacuum step lies 0.26 ± 0.05 V from that of the stack with no layer, for an unknown cause. So the zero of these shifts is unsure by about that much, and those from the blank were mostly more negative than the measured ones.", "threshold_shift_of_all_cells_V": {"mean": -0.405, "standard_error": 0.08, "cells": 128, "mean_from_the_stack_with_no_layer": -0.14}, "r2SCAN": {"vacuum_step_hafnia_less_silica_eV": -1.785, "slab_gap_eV": 4.029, "highest_filled_state_shares": {"O": 0.94, "Si": 0.0, "Hf": 0.0, "La": 0.03, "Al": 0.03}, "lowest_empty_state_shares": {"O": 0.39, "Si": 0.0, "Hf": 0.61, "La": 0.0, "Al": 0.0}, "threshold_shift_V": 0.509, "largest_force_left_eV_per_angstrom": 0.117, "dopants": {"Al": {"effective_coordination_number": 3.95, "oxygen_bond_angstrom": 1.761, "share_of_its_oxygens_on_Si": 0.29, "share_of_its_oxygens_on_Hf": 0.5}, "La": {"effective_coordination_number": 4.98, "oxygen_bond_angstrom": 2.415, "share_of_its_oxygens_on_Si": 0.38, "share_of_its_oxygens_on_Hf": 0.52}}, "Si_O_Si_bridges": 42, "oxygens_on_one_Si": 12, "O_O_bonds": 0}, "structure_from_the_learned_potentials": {"cell_angstrom": [10.5, 10.5, 29.0], "elements": "O O O O O O Si O Si Si Si O O O O O Si Si Si O O O O O O Si Si Si O O O Si O O O O Si O O O O Si O O O O Si Si O O Si Si O O Si O O O O O Si Si Si Si O O O Si O O O Si O O Hf O O Hf Hf Hf O O O Hf O O O O Hf O O O Hf O O Hf O O O O Hf O Hf O O Hf O O O O O O Hf Hf Hf O Hf Hf O O O Hf Hf O Hf O O O Hf O Hf O O O O O O O O Hf Hf O O Hf O La Al O O O La Al Al O O La O Al O O O O O La", "tags": "01000110010010111010110110011101111010000110111101110000110000011010101022221112112112212212212122211122122221112211111112221112121121212122221111111111111111111111", "positions_angstrom": [[2.609, 7.785, 8.203], [5.108, 5.917, 11.875], [5.663, 5.964, 8.42], [4.306, 8.141, 6.255], [8.296, 1.01, 6.092], [8.525, 6.737, 12.262], [7.498, 10.409, 11.294], [8.242, 5.737, 7.415], [5.286, 4.387, 8.354], [1.485, 4.684, 13.621], [10.488, 8.053, 6.369], [6.395, 3.799, 7.344], [1.753, 9.65, 9.519], [2.153, 3.563, 5.635], [5.228, 3.912, 9.894], [0.047, 0.487, 10.692], [0.838, 5.674, 10.781], [8.825, 5.439, 5.929], [1.316, 8.166, 9.041], [3.838, 4.085, 7.692], [4.823, 0.992, 10.243], [4.081, 1.88, 13.974], [0.274, 1.742, 5.925], [6.641, 9.688, 10.128], [5.436, 4.392, 17.711], [6.728, 1.001, 6.422], [0.624, 3.317, 6.169], [1.624, 0.544, 10.338], [7.755, 6.84, 9.717], [8.156, 1.102, 10.408], [6.477, 1.127, 8.05], [5.725, 0.198, 9.188], [1.25, 5.624, 12.328], [6.888, 8.264, 13.71], [5.299, 3.372, 12.409], [6.797, 8.0, 7.439], [0.942, 3.22, 9.211], [1.538, 8.068, 5.851], [9.853, 0.628, 8.119], [2.889, 5.972, 6.18], [6.051, 10.086, 5.998], [4.398, 3.485, 13.746], [9.948, 2.796, 9.702], [4.785, 4.361, 5.275], [1.862, 1.873, 9.382], [1.602, 4.466, 10.01], [4.34, 4.058, 16.581], [9.569, 1.233, 9.649], [9.567, 6.902, 5.631], [0.774, 3.27, 13.604], [8.343, 8.104, 13.059], [8.328, 5.896, 10.903], [9.976, 4.324, 5.599], [4.895, 9.647, 8.319], [7.15, 6.618, 8.232], [6.222, 2.207, 5.438], [3.134, 4.451, 13.626], [1.169, 7.185, 10.312], [7.487, 4.775, 5.166], [0.604, 3.731, 7.723], [3.409, 4.463, 6.158], [5.507, 8.925, 7.001], [6.265, 3.812, 5.724], [5.718, 4.559, 11.305], [2.466, 0.667, 11.706], [0.049, 7.833, 8.021], [6.567, 0.538, 12.48], [2.859, 7.511, 6.619], [9.782, 5.372, 10.508], [9.984, 9.557, 6.02], [8.534, 9.406, 12.052], [9.77, 0.587, 6.512], [8.847, 3.629, 21.82], [1.854, 8.88, 21.827], [7.097, 10.293, 22.306], [3.597, 1.234, 23.834], [0.943, 1.628, 16.065], [3.878, 8.699, 16.855], [3.186, 1.297, 18.445], [5.349, 2.381, 23.408], [7.8, 8.692, 16.462], [3.211, 5.127, 16.549], [3.602, 8.925, 23.785], [9.58, 5.919, 18.514], [3.656, 4.855, 20.132], [1.85, 6.158, 22.018], [7.1, 6.484, 23.83], [3.892, 2.458, 16.776], [7.099, 5.043, 22.304], [1.85, 3.63, 21.823], [0.037, 7.674, 19.532], [5.352, 3.627, 21.821], [3.598, 10.293, 22.309], [8.105, 7.463, 18.958], [8.849, 8.878, 21.824], [6.803, 7.242, 17.3], [0.1, 6.484, 23.832], [5.348, 0.906, 22.02], [7.099, 1.235, 23.83], [4.712, 10.369, 17.93], [1.79, 4.246, 19.644], [4.328, 2.146, 19.698], [8.848, 2.381, 23.405], [3.6, 3.676, 23.779], [9.233, 3.863, 18.252], [1.851, 7.629, 23.41], [1.849, 0.908, 22.019], [0.098, 1.236, 23.832], [3.601, 6.482, 23.83], [6.299, 1.29, 15.713], [10.26, 9.815, 16.34], [7.0, 2.447, 19.082], [0.099, 10.294, 22.308], [3.599, 5.043, 22.304], [8.801, 2.689, 19.7], [5.319, 7.904, 18.6], [5.495, 3.805, 19.72], [1.678, 6.428, 16.505], [10.453, 4.837, 20.26], [7.942, 5.681, 17.035], [1.087, 5.359, 18.138], [5.35, 7.63, 23.406], [1.849, 2.38, 23.408], [0.098, 8.926, 23.783], [5.338, 9.514, 19.646], [1.684, 10.366, 18.19], [2.553, 7.959, 15.428], [8.849, 0.905, 22.017], [1.664, 8.888, 19.62], [5.347, 8.878, 21.821], [4.456, 0.685, 12.172], [7.194, 10.067, 20.145], [5.35, 6.155, 22.015], [1.638, 2.495, 18.868], [7.097, 8.926, 23.78], [8.817, 2.427, 15.166], [7.099, 3.677, 23.782], [3.446, 10.019, 20.171], [0.096, 3.677, 23.779], [0.099, 5.045, 22.305], [8.85, 7.63, 23.409], [8.85, 6.157, 22.018], [0.136, 10.099, 20.271], [8.973, 9.082, 19.761], [1.04, 5.552, 14.881], [7.503, 3.312, 16.69], [9.451, 8.33, 15.994], [10.229, 0.668, 13.807], [7.126, 4.814, 20.237], [7.342, 4.652, 11.198], [1.507, 10.019, 14.354], [4.589, 1.216, 15.623], [0.25, 0.675, 17.381], [2.552, 7.807, 18.106], [5.174, 3.993, 15.12], [4.757, 7.41, 13.576], [10.232, 7.046, 16.861], [10.48, 2.187, 14.688], [5.232, 7.518, 15.996], [9.484, 8.304, 14.219], [3.521, 10.355, 15.697], [4.093, 9.449, 12.921], [9.434, 1.085, 18.55], [7.99, 0.252, 14.577]]}, "structure_after_r2SCAN": {"cell_angstrom": [10.5, 10.5, 29.0], "elements": "O O O O O O Si O Si Si Si O O O O O Si Si Si O O O O O O Si Si Si O O O Si O O O O Si O O O O Si O O O O Si Si O O Si Si O O Si O O O O O Si Si Si Si O O O Si O O O Si O O Hf O O Hf Hf Hf O O O Hf O O O O Hf O O O Hf O O Hf O O O O Hf O Hf O O Hf O O O O O O Hf Hf Hf O Hf Hf O O O Hf Hf O Hf O O O Hf O Hf O O O O O O O O Hf Hf O O Hf O La Al O O O La Al Al O O La O Al O O O O O La", "tags": "01000110010010111010110110011101111010000110111101110000110000011010101022221112112112212212212122211122122221112211111112221112121121212122221111111111111111111111", "positions_angstrom": [[2.609, 7.785, 8.203], [5.115, 5.944, 11.829], [5.663, 5.964, 8.42], [4.306, 8.141, 6.255], [8.296, 1.01, 6.092], [8.59, 6.771, 12.245], [7.478, 10.441, 11.268], [8.242, 5.737, 7.415], [5.286, 4.387, 8.354], [1.413, 4.707, 13.577], [10.488, 8.053, 6.369], [6.395, 3.799, 7.344], [1.751, 9.671, 9.5], [2.153, 3.563, 5.635], [5.258, 3.909, 9.89], [0.032, 0.494, 10.682], [0.815, 5.706, 10.76], [8.825, 5.439, 5.929], [1.317, 8.183, 9.032], [3.838, 4.085, 7.692], [4.784, 1.02, 10.209], [4.015, 1.943, 13.934], [0.274, 1.742, 5.925], [6.607, 9.712, 10.126], [5.343, 4.446, 17.676], [6.728, 1.001, 6.422], [0.624, 3.317, 6.169], [1.606, 0.558, 10.331], [7.734, 6.861, 9.721], [8.14, 1.121, 10.378], [6.477, 1.127, 8.05], [5.703, 0.214, 9.178], [1.17, 5.691, 12.321], [6.878, 8.27, 13.65], [5.286, 3.415, 12.403], [6.797, 8.0, 7.439], [0.934, 3.237, 9.217], [1.538, 8.068, 5.851], [9.853, 0.628, 8.119], [2.889, 5.972, 6.18], [6.051, 10.086, 5.998], [4.339, 3.544, 13.704], [9.943, 2.808, 9.705], [4.785, 4.361, 5.275], [1.856, 1.894, 9.394], [1.59, 4.486, 10.018], [4.257, 4.128, 16.538], [9.56, 1.245, 9.638], [9.567, 6.902, 5.631], [0.706, 3.296, 13.499], [8.344, 8.143, 13.02], [8.335, 5.925, 10.896], [9.976, 4.324, 5.599], [4.895, 9.647, 8.319], [7.15, 6.618, 8.232], [6.222, 2.207, 5.438], [3.065, 4.489, 13.553], [1.175, 7.216, 10.314], [7.487, 4.775, 5.166], [0.604, 3.731, 7.723], [3.409, 4.463, 6.158], [5.507, 8.925, 7.001], [6.265, 3.812, 5.724], [5.734, 4.581, 11.292], [2.43, 0.664, 11.713], [0.049, 7.833, 8.021], [6.545, 0.588, 12.443], [2.859, 7.511, 6.619], [9.772, 5.4, 10.443], [9.984, 9.557, 6.02], [8.512, 9.429, 12.0], [9.77, 0.587, 6.512], [8.756, 3.701, 21.779], [1.763, 8.952, 21.786], [7.007, 10.366, 22.264], [3.507, 1.306, 23.793], [0.905, 1.719, 15.984], [3.783, 8.782, 16.788], [3.126, 1.399, 18.397], [5.258, 2.453, 23.367], [7.729, 8.806, 16.383], [3.132, 5.205, 16.526], [3.512, 8.997, 23.744], [9.48, 6.048, 18.434], [3.591, 4.922, 20.101], [1.76, 6.23, 21.976], [7.009, 6.556, 23.788], [3.811, 2.531, 16.71], [7.008, 5.115, 22.263], [1.759, 3.702, 21.782], [-0.056, 7.763, 19.507], [5.262, 3.699, 21.78], [3.508, 10.365, 22.268], [8.017, 7.567, 18.874], [8.758, 8.95, 21.782], [6.716, 7.372, 17.218], [0.01, 6.556, 23.79], [5.257, 0.978, 21.978], [7.009, 1.307, 23.789], [4.613, 10.458, 17.847], [1.714, 4.388, 19.606], [4.358, 2.159, 19.626], [8.758, 2.453, 23.364], [3.51, 3.748, 23.738], [9.176, 4.036, 18.098], [1.761, 7.701, 23.368], [1.759, 0.98, 21.978], [0.008, 1.308, 23.791], [3.51, 6.554, 23.789], [6.212, 1.368, 15.644], [10.165, 9.926, 16.343], [7.008, 2.604, 19.021], [0.009, 10.367, 22.267], [3.509, 5.115, 22.262], [8.818, 2.913, 19.619], [5.231, 8.03, 18.531], [5.447, 3.865, 19.673], [1.59, 6.494, 16.444], [10.306, 4.822, 20.2], [7.811, 5.807, 16.931], [1.019, 5.54, 18.151], [5.259, 7.702, 23.364], [1.759, 2.453, 23.366], [0.008, 8.998, 23.742], [5.248, 9.634, 19.578], [1.598, 10.503, 18.164], [2.454, 8.012, 15.367], [8.758, 0.977, 21.976], [1.576, 8.999, 19.562], [5.257, 8.95, 21.779], [4.436, 0.756, 12.145], [7.109, 10.144, 20.097], [5.259, 6.227, 21.974], [1.647, 2.673, 18.79], [7.006, 8.999, 23.739], [8.764, 2.486, 15.12], [7.009, 3.75, 23.74], [3.352, 10.097, 20.128], [0.006, 3.749, 23.737], [0.008, 5.117, 22.264], [8.759, 7.702, 23.367], [8.76, 6.229, 21.976], [0.031, 10.192, 20.219], [8.882, 9.147, 19.743], [0.959, 5.517, 14.874], [7.437, 3.417, 16.615], [9.391, 8.443, 15.958], [10.16, 0.719, 13.759], [7.049, 4.932, 20.194], [7.358, 4.68, 11.223], [1.45, 10.076, 14.24], [4.505, 1.277, 15.583], [0.189, 0.812, 17.317], [2.45, 7.927, 18.048], [5.091, 4.085, 15.077], [4.737, 7.453, 13.503], [10.144, 7.126, 16.784], [10.418, 2.246, 14.62], [5.146, 7.619, 15.92], [9.461, 8.399, 14.19], [3.435, 10.422, 15.619], [4.12, 9.52, 12.884], [9.445, 1.334, 18.498], [7.924, 0.309, 14.553]]}, "run_times": ["melt and quench of 2 cells with the learned potential PET-MAD, 64 runs (164 atoms): 2,289 to 4,539 s each on 4 vCPUs (AMD EPYC, Intel Xeon).", "r²SCAN relaxation, 128 runs (164 atoms): 127 to 995 s each on 16 vCPUs (AMD EPYC, Intel Xeon).", "HSE06 single point, 4 runs (164 atoms): 463 to 758 s each on 16 vCPUs (AMD EPYC)."]}